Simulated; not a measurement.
{"formula": "Rh5ZnIn4", "space_group": "P4/mmm", "property": "electric field gradients and quadrupole couplings", "method": {"name": "r²SCAN", "program": "dft", "known_error": "In our tests on 74 crystals, 83 quadrupole couplings of various elements lay typically 10% from the measured ones, and within 25% four times in five, though small ones can be far off."}, "notes": ["The gradients are for atoms at rest. Vzz is the tensor's principal value of largest size. A coupling is the size of eQVzz/h, for the isotope's tabulated quadrupole moment Q (Stone, IAEA, INDC(NDS)-0833, 2021). A site's number counts its element's sites in the structure's order.", "Spin–orbit coupling is left out, which can move the gradients at and beside In. In our tests it moved some heavy elements' by next to nothing, and Bi's in Bi₂Se₃ by over half."], "caution": "Some of these results are doubtful; see the notes after them.", "structure": {"cell": {"a": 3.168, "c": 15.749}, "sites": [["Rh", "1a", 0, 0, 0], ["Rh", "2g", 0, 0, 0.2048], ["Rh", "2g", 0, 0, 0.4093], ["Zn", "1d", 0.5, 0.5, 0.5], ["In", "2h", 0.5, 0.5, 0.1032], ["In", "2h", 0.5, 0.5, 0.3101]], "relaxed_in": "r²SCAN", "starting_structure": "a guess, made by putting other elements into a known structure and scaling its cell"}, "values": {"sites": {"Rh1": {"Vzz_1e21_V_per_m2": 0.82, "asymmetry": 0.0}, "Rh2": {"Vzz_1e21_V_per_m2": 0.43, "asymmetry": 0.0}, "Rh3": {"Vzz_1e21_V_per_m2": -0.66, "asymmetry": 0.0}, "Zn": {"Vzz_1e21_V_per_m2": null}, "In1": {"Vzz_1e21_V_per_m2": 0.02}, "In2": {"Vzz_1e21_V_per_m2": -0.26, "asymmetry": 0.0, "Vzz_axis": "along c (towards a neighbouring Zn)", "isotope": "115In", "quadrupole_coupling_size_MHz": 4.84, "highest_NQR_line_MHz": 0.806}}}, "ground_state": {"method": "r²SCAN", "program": "dft", "energy_above_hull_meV_per_atom": 4, "magnetic_order": "none"}, "notes_on_the_results": {"notes": ["In 10²¹ V/m², Vzz comes out as +0.21 (asymmetry 0.00) at Zn. That isn't given as a value, since it changes much with the k-points.", "At In1, a coarser mesh of k-points changes the gradient by 60%.", "At In2, a coarser mesh of k-points changes the gradient by 12%.", "By Löwdin's projections, In1's p orbital along the axis of Vzz holds 0.70 electrons, and the two across it 0.70 each on average; In2's p orbital along the axis of Vzz holds 0.77 electrons, and the two across it 0.71 each on average. These counts move charge from anions to cations, so they compare only between sites with like neighbours, and to about 0.03 electron. In our tests an imbalance of under 0.2 electron followed the gradient poorly.", "At Rh1, Rh2 and Rh3, a coarser mesh of k-points may change the gradient by up to a quarter, or by 0.04 × 10²¹ V/m² where it is small.", "At In1 the asymmetry comes out as 0.00, with Vzz along c, and 115In's coupling and highest NQR line as 0.377 and 0.063 MHz. Only Vzz is given as a value, and it shows only that the gradient is near zero, since in a metal so small a one may be mostly the k-mesh's noise.", "The remaining notes are on the crystal's structure and ground state.", "The crystal's relaxation moved far from the starting structure."]}, "run_times": {"this_property": ["r²SCAN single point with electric field gradients (10 atoms, 2,592 k-points): 33 s on 16 vCPUs (Intel Xeon).", "r²SCAN single point with electric field gradients (10 atoms, 1,176 k-points): 57 s on 4 vCPUs (Intel Xeon).", "r²SCAN single point (10 atoms, 576 k-points): 51 s on 4 vCPUs (Intel Xeon).", "Together these used 16 vCPU-minutes."]}}